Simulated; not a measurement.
{"formula": "Sr8Mn3N9", "space_group": "P2_1/c", "property": "Bader charges", "method": {"name": "r²SCAN, with Bader's analysis of the density", "program": "our DFT code", "known_error": "In our tests on over 100 crystals, our DFT code's and VASP's mean charges of an element differed by 0.01 e in the median, and by about 0.3 e at most, in perchlorates, where our DFT code's match a calculation with all the electrons."}, "notes": ["Sites are numbered by element in the order of the structure's list, and are given only where an element's atoms differ by 0.05 e or more.", "A Bader charge is not an oxidation state: in a salt it's usually smaller, and in an alloy it also counts how the atoms share the space.", "Our own script averages the atoms' charges, and gives any maximum of the density on a bond between two like atoms of a non-metal or metalloid to those atoms.", "The remaining notes are on the crystal's structure and ground state.", "r²SCAN can choose the wrong magnetic order, or give one to a crystal that really has none."], "caution": "The crystal's structure or ground state is in some doubt; see the notes after the results.", "values": {"mean_charges_e": {"Sr": 1.45, "Mn": 0.89, "N": -1.59}, "charges_of_unlike_sites_e": {"Sr1": 1.45, "Sr2": 1.41, "Sr3": 1.44, "Sr4": 1.5, "Sr5": 1.47, "Sr6": 1.47, "Sr7": 1.44, "Sr8": 1.43, "Mn1": 0.92, "Mn2": 0.82, "Mn3": 0.95, "N1": -1.72, "N2": -1.65, "N3": -1.5, "N4": -1.64, "N5": -1.63, "N6": -1.51, "N7": -1.49, "N8": -1.49, "N9": -1.65}, "mean_basin_volumes_Å3": {"Sr": 18.9, "Mn": 15.8, "N": 18.3}}, "structure": {"cell": {"a": 7.545, "b": 10.633, "c": 18.863, "beta": 106.42}, "sites": [["Sr", "4e", 0.0116, 0.1202, 0.1463], ["Sr", "4e", 0.0725, 0.6216, 0.1431], ["Sr", "4e", 0.1921, 0.1288, 0.5507], ["Sr", "4e", 0.2171, 0.878, 0.0669], ["Sr", "4e", 0.2529, 0.6318, 0.7706], ["Sr", "4e", 0.274, 0.1262, 0.7805], ["Sr", "4e", 0.4778, 0.627, 0.4172], ["Sr", "4e", 0.4795, 0.1252, 0.4237], ["Mn", "4e", 0.2028, 0.1286, 0.9374], ["Mn", "4e", 0.2027, 0.6209, 0.9308], ["Mn", "4e", 0.4573, 0.6268, 0.2529], ["N", "4e", 0.0036, 0.6268, 0.8522], ["N", "4e", 0.0253, 0.1391, 0.8535], ["N", "4e", 0.1501, 0.1264, 0.0183], ["N", "4e", 0.1715, 0.6193, 0.0192], ["N", "4e", 0.256, 0.616, 0.2829], ["N", "4e", 0.3499, 0.0553, 0.197], ["N", "4e", 0.4254, 0.7297, 0.1831], ["N", "4e", 0.421, 0.1193, 0.9326], ["N", "4e", 0.4285, 0.6241, 0.9227]], "relaxed_in": "r²SCAN", "starting_structure": "a measured one from the Crystallography Open Database"}, "ground_state": {"method": "r²SCAN", "program": "our DFT code", "energy_above_hull_meV_per_atom": 4, "magnetic_order": "antiferromagnetic"}, "notes_on_the_results": {"notes": ["The remaining notes are on the crystal's structure and ground state.", "Calculated moments can open a gap as narrow as this crystal's in one that is really a metal, as r²SCAN's do in TaSe₂, though a real gap may also be wider."]}, "run_times": {"this_property": ["Our DFT code, r²SCAN single point with Bader charges (160 atoms, 18 k-points, spin-polarised): 12 min on 32 vCPUs (AMD EPYC)."]}}